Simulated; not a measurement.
{"formula": "Cs2BaPu3O12", "space_group": "P-1", "property": "orbital make-up of the electronic states", "method": {"name": "r²SCAN+U (U = 1 eV on Pu), with Löwdin's projections of the states", "program": "dft", "known_error": "We haven't tested it with a U on an f shell, and without a U another choice of orbitals often changes a share by 10 to 60% of itself, and typically moves a centre by 0.1 eV, or by 0.3 for an early metal's d and 0.7 for a metal's p."}, "notes": ["The DFT code projects the states on free atoms' orbitals, made orthogonal by Löwdin's method, and our own script averages over energy, so counts and shares are approximate.", "A shell's centre is the mean energy of the middle 80% of its filled states, over all its element's atoms, and its marks are the means around their 10% and 90% points. Its count includes its share of the bonds, so a formally empty shell has one too.", "What a shell has below the lowest energy that is counted, as in the 2s bands of N, O and F, is left out, so its count can be short.", "Energies are from the valence-band top, and states are counted down to −12 eV, or −17 for Cs 5p and Ba 5p. A shell may have gaps between its marks, so its centre is a mean and needn't be a level. Weight in a distant band can pull a mark far out, and the centre too.", "The U lowers the filled states of the shell that it acts on and raises the empty ones, so these figures depend on its size.", "In reality the 5f states of Pu are much changed by spin–orbit coupling and by correlation, which are left out, so their figures are only a rough guide.", "The shares of the highest filled and the lowest empty state are means over any states that are degenerate with them. Those within 0.3 eV can differ, since a flatter band nearby can outweigh that state.", "The rest of the states lies in shells that aren't named, such as most elements' outer s, or in no orbital, as between the atoms. Most metals' empty p shells aren't projected on, so their neighbours' counts and shares take in part of that weight.", "The empty d shell of Ba is projected on for the shares, and not for the counts.", "The empty d shell of Cs isn't projected on, so the other atoms' shares take in part of that weight.", "The d shells of Ba and Pu are wide enough to take in part of the neighbours' states, so their weight in the filled states can be too high.", "These states are calculated without spin–orbit coupling, which would split Ba 5p and Cs 5p.", "The remaining notes are on the crystal's structure and ground state.", "With spin–orbit coupling a gap in r²SCAN+U is usually too narrow, so it needn't be nearer the real one than the gap without.", "r²SCAN+U can choose the wrong magnetic order, or give one to a crystal that really has none."], "caution": "The crystal's structure or ground state is in some doubt; see the notes after the results.", "structure": {"cell": {"a": 7.338, "b": 7.642, "c": 7.671, "alpha": 62.89, "beta": 63.43, "gamma": 63.6}, "sites": [["Cs", "2i", 0.3631, 0.3891, 0.3938], ["Ba", "1a", 0, 0, 0], ["Pu", "1b", 0, 0, 0.5], ["Pu", "1c", 0, 0.5, 0], ["Pu", "1d", 0.5, 0, 0], ["O", "2i", 0.0105, 0.6944, 0.6863], ["O", "2i", 0.1927, 0.9884, 0.5976], ["O", "2i", 0.1971, 0.5935, 0.9872], ["O", "2i", 0.2297, 0.2678, 0.8882], ["O", "2i", 0.2408, 0.8865, 0.26], ["O", "2i", 0.472, 0.8821, 0.8628]], "relaxed_in": "r²SCAN+U (U = 1 eV on Pu)", "starting_structure": "a calculated one from the Alexandria database"}, "values": {"filled_shells": {"Cs 5p": {"electrons_per_atom": 5.9, "centre_eV": -6.59, "lower_mark_eV": -6.8, "upper_mark_eV": -5.9}, "Ba 5p": {"electrons_per_atom": 5.9, "centre_eV": -10.69, "lower_mark_eV": -10.8, "upper_mark_eV": -9.4}, "Pu 6d": {"electrons_per_atom": 1.6, "centre_eV": -3.49, "lower_mark_eV": -4.7, "upper_mark_eV": -2.2}, "Pu 5f": {"electrons_per_atom": 4.8, "centre_eV": -2.01, "lower_mark_eV": -3.2, "upper_mark_eV": -0.7}, "O 2p": {"electrons_per_atom": 4.5, "centre_eV": -2.4, "lower_mark_eV": -3.9, "upper_mark_eV": -0.6}}, "shares_within_0.3_eV_of_the_valence_band_top_percent": {"O 2p": 49, "Pu 5f": 45, "Ba 5d": 1, "the rest": 5}, "shares_within_0.3_eV_of_the_conduction_band_bottom_percent": {"Pu 5f": 84, "O 2p": 12, "the rest": 3}, "shares_of_the_highest_filled_state_percent": {"O 2p": 52, "Pu 5f": 43, "the rest": 4}, "shares_of_the_lowest_empty_state_percent": {"Pu 5f": 91, "O 2p": 7, "the rest": 2}, "other_spins_edge_below_the_valence_band_top_eV": 0.24, "other_spins_edge_above_the_conduction_band_bottom_eV": 0.05, "top_and_bottom_have_opposite_spins": false}, "ground_state": {"method": "r²SCAN+U", "program": "dft", "energy_above_hull_meV_per_atom": 0, "magnetic_order": "ferrimagnetic", "kind_of_order_is_decided_in_this_method": false}, "notes_on_the_results": {"notes": ["The highest energy at which Cs 5p holds most of the states is −6.36 eV, and the next band begins 1.85 eV above that. The highest energy at which Ba 5p holds most of the states is −10.46 eV, and the next band begins 3.50 eV above that.", "The remaining notes are on the crystal's structure and ground state.", "The crystal's relaxation moved far from the starting structure.", "The crystal's relaxation began in space group R-3m with 18 atoms in the primitive cell, and didn't keep that symmetry.", "The ground state's moments on plutonium are the spins alone, without the orbital moments that spin–orbit coupling brings. The real moments on plutonium, and their order, may be quite different, or they may vanish.", "The magnetic order is undecided, since the lowest states are too close to rank with confidence.", "The electrons with a U may settle in several states, and this is the lowest that a search found in this cell. An order of f orbitals can distort a crystal far more here than it really does."]}, "run_times": {"this_property": ["r²SCAN+U single point with density of states, 2 runs (18 atoms, 4×4×4 k-mesh, 9×9×9 k-mesh for the density of states, spin-polarised): 7.7 to 14 min each on 16 vCPUs.", "Of these, the runs added for the analysis of the shells (methods run: r²SCAN+U) used 2.1 vCPU-hours.", "Of these, the runs added for the analysis of the band edges (methods run: r²SCAN+U) used 3.7 vCPU-hours.", "A calculation may also rest on runs that weren't added for it."]}}